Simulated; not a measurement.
{"material": "amorphous Zn₇₉Hf₂₁ oxide", "family": "amorphous oxide semiconductors", "design": {"base": "Zn", "second": "Hf", "second_percent": 21, "third": null, "third_percent": 0, "fourth": null, "fourth_percent": 0}, "nominal_atomic_percent": {"Hf": 9.5, "O": 54.75, "Zn": 35.75}, "method": "One cell of this glass, which learned potentials quenched from the melt and DFT then relaxed. One cell's values scatter about the glass's. Springs kept the hot anions from pairing. So fast a quench leaves more disorder than a real glass has, and the composition may really crystallise or unmix. VASP then calculated the cells in r²SCAN+rVV10 at one k-point, without spin. A cell counts as relaxed if no force is over 0.15 eV/Å. A learned potential proposes how the ions follow a strain or a field, and directions in which it slides are pinned. That can leave one cell's modulus a fifth too high. The moduli are Voigt's averages, an upper bound. Neighbours are counted within 1.32 times the cation's usual distance to its three nearest anions, and their means are over the cations. The mean bond length averages each kind of bond's median. The formation energy is from the elements' crystals and molecules, whose runs had their own cutoff and k-meshes, with no correction. The electrons' responses are plain r²SCAN's. The spectrum is of independent electrons on a finer mesh, with the empty bands raised by HSE06's shift. Tauc's line is fitted where α is 30,000 to 200,000 per cm, and no gap is given where it ends well below the cells' lowest transitions. The index is at 633 nm, from ε∞ in a finite field, with that spectrum's dispersion.", "check_against_measurements": {"summary": "Against measurements on dense films and bulk glasses of oxides and oxynitrides, this method's mean error, and its root-mean-square error in a change, were: density 1% low and 5% (45 cases); Young's modulus 18% low and 21% (29 cases); index 1% high and 3% (34 cases); dielectric constant κ 3% low and 37% (76 cases); Tauc gap 13% low and 23% (31 cases, and 1 with no value). Over amorphous materials of all sorts, they were 1% high and 2% for 50 bond lengths, and 1% high and 13% for 53 coordination numbers. No formation energy or thermal conductivity was compared.", "properties": {"density": {"bar": "met", "least_change_taken_as_resolved": "12%"}, "Young's modulus": {"bar": "missed, with an error in a change of 21% (23% among films), against a bar of 11% and 64% for predicting no change", "least_change_taken_as_resolved": "26%"}, "refractive index": {"bar": "missed, with an error in a change of 4.1% among films, against a bar of 3.5% and 19% for predicting no change", "least_change_taken_as_resolved": "7%"}, "dielectric constant κ": {"bar": "missed, with an error in a change of 37% (45% among films), against a bar of 15% and 90% for predicting no change", "least_change_taken_as_resolved": "57%"}, "mean bond length": {"bar": "missed, with an error in a change of 2.7% among films, against a bar of 2% and 22% for predicting no change", "least_change_taken_as_resolved": "4%"}, "mean coordination number": {"bar": "missed, with an error in a change of 13% (15% among films), against a bar of 10% and 69% for predicting no change", "least_change_taken_as_resolved": "17%"}}}, "atoms_in_the_cell": {"Hf": 10, "O": 56, "Zn": 36}, "density_g_per_cm3": 6.809, "youngs_modulus_gpa": 113.747, "mean_coordination": 4.63, "mean_bond_length_angstrom": 2.021, "formation_energy_ev_per_atom": -2.176, "bulk_modulus_gpa": 124.642, "shear_modulus_gpa": 42.194, "failures": [], "structure_from_the_learned_potential": {"cubic_cell_side_angstrom": 10.756, "positions_angstrom": {"Hf": [[9.503, 5.554, 1.933], [2.529, 2.541, 1.836], [1.598, 8.417, 9.627], [4.415, 5.341, 1.801], [10.276, 2.895, 0.318], [10.425, 7.976, 7.05], [10.373, 5.401, 8.909], [2.585, 6.016, 7.371], [9.32, 0.499, 5.599], [2.426, 10.751, 4.061]], "O": [[10.639, 5.155, 0.214], [2.931, 4.281, 0.598], [8.495, 7.071, 1.148], [9.282, 9.023, 5.785], [4.046, 1.488, 1.084], [4.968, 2.086, 6.207], [6.568, 3.448, 3.658], [9.522, 6.07, 6.889], [3.845, 3.685, 2.987], [4.037, 6.889, 0.478], [3.982, 6.914, 5.964], [1.104, 7.634, 0.844], [4.493, 0.612, 3.892], [6.967, 1.158, 1.561], [1.649, 0.639, 2.262], [0.592, 4.183, 4.837], [2.893, 9.752, 10.584], [5.619, 0.182, 9.221], [3.29, 7.917, 8.396], [9.938, 3.338, 9.13], [7.452, 0.153, 5.063], [9.034, 9.49, 2.347], [2.252, 2.077, 4.219], [9.204, 2.613, 6.134], [5.734, 4.312, 0.56], [5.754, 9.382, 1.42], [9.442, 1.14, 0.352], [3.766, 2.291, 8.992], [8.321, 5.549, 9.297], [7.583, 7.731, 4.022], [1.486, 1.851, 7.142], [3.226, 4.416, 6.035], [1.162, 4.441, 7.839], [9.29, 0.489, 7.659], [6.493, 7.396, 8.688], [9.378, 1.634, 3.744], [2.732, 6.056, 2.989], [10.558, 6.888, 3.325], [0.945, 9.292, 7.907], [1.406, 2.083, 10.645], [1.161, 6.98, 6.246], [2.993, 8.859, 3.139], [6.979, 2.884, 8.769], [8.763, 5.005, 3.739], [5.463, 6.423, 3.096], [3.109, 10.221, 5.925], [0.121, 9.73, 10.39], [7.934, 9.46, 9.862], [4.274, 5.24, 8.452], [0.52, 10.69, 5.01], [10.065, 7.534, 9.002], [1.548, 6.372, 9.217], [6.762, 5.236, 6.042], [8.531, 3.9, 1.108], [0.547, 3.407, 2.058], [5.801, 9.403, 6.612]], "Zn": [[6.831, 3.064, 1.798], [5.006, 5.001, 6.496], [3.938, 0.625, 10.104], [7.169, 8.36, 2.22], [4.312, 3.898, 9.898], [6.446, 9.349, 8.445], [7.174, 8.939, 5.396], [4.756, 6.949, 9.391], [4.975, 2.589, 4.214], [10.031, 8.593, 0.965], [3.047, 2.438, 6.156], [1.529, 7.58, 2.774], [1.851, 2.717, 8.848], [6.783, 10.698, 0.057], [1.297, 0.16, 0.497], [8.121, 7.482, 9.917], [9.459, 8.406, 3.894], [9.44, 10.644, 9.472], [8.781, 0.646, 2.176], [7.325, 4.163, 10.128], [2.395, 4.626, 4.266], [3.97, 7.285, 4.103], [0.323, 2.501, 3.792], [3.962, 8.719, 6.76], [0.258, 3.283, 6.532], [1.45, 10.738, 6.833], [7.516, 5.993, 7.566], [5.508, 0.302, 5.588], [10.185, 5.691, 5.034], [8.599, 2.327, 8.01], [3.916, 8.72, 1.246], [8.245, 3.202, 4.524], [5.512, 1.881, 8.104], [6.944, 5.808, 4.209], [1.793, 5.807, 0.398], [5.286, 0.409, 2.198]]}}, "structure_relaxed_by_dft": {"cubic_cell_side_angstrom": 10.708, "positions_angstrom": {"Hf": [[9.551, 5.469, 1.936], [2.488, 2.554, 1.838], [1.587, 8.354, 9.566], [4.41, 5.335, 1.768], [10.213, 2.88, 0.265], [10.386, 7.95, 6.984], [10.376, 5.383, 8.813], [2.7, 6.005, 7.248], [9.256, 0.514, 5.555], [2.389, 0.006, 4.049]], "O": [[10.609, 5.107, 0.145], [2.924, 4.255, 0.587], [8.46, 6.968, 1.166], [9.226, 9.018, 5.752], [4.007, 1.473, 1.151], [4.963, 2.226, 6.236], [6.504, 3.502, 3.623], [9.462, 6.066, 6.834], [3.799, 3.725, 2.968], [3.978, 6.846, 0.439], [3.917, 7.036, 5.884], [1.061, 7.584, 0.817], [4.465, 0.66, 3.921], [6.928, 1.129, 1.604], [1.556, 0.678, 2.278], [0.626, 4.187, 4.819], [2.855, 9.699, 10.55], [5.63, 0.154, 9.288], [3.314, 7.896, 8.361], [9.879, 3.31, 9.026], [7.389, 0.186, 4.998], [8.983, 9.421, 2.331], [2.238, 2.09, 4.171], [9.144, 2.613, 6.095], [5.721, 4.277, 0.56], [5.726, 9.292, 1.465], [9.346, 1.137, 0.32], [3.738, 2.223, 8.983], [8.317, 5.522, 9.211], [7.536, 7.644, 4.115], [1.453, 1.863, 7.119], [3.301, 4.42, 5.984], [1.202, 4.418, 7.769], [9.117, 0.504, 7.618], [6.483, 7.351, 8.627], [9.332, 1.639, 3.729], [2.77, 6.091, 2.956], [10.532, 6.858, 3.312], [0.95, 9.253, 7.854], [1.393, 2.081, 10.617], [1.153, 6.918, 6.208], [2.976, 8.887, 3.106], [6.818, 3.046, 8.581], [8.745, 4.967, 3.711], [5.53, 6.509, 2.946], [3.135, 10.333, 5.938], [0.11, 9.682, 10.318], [7.939, 9.359, 9.86], [4.303, 5.144, 8.408], [0.517, 10.633, 4.999], [10.083, 7.5, 8.951], [1.602, 6.327, 9.13], [6.718, 5.072, 6.025], [8.492, 3.871, 1.076], [0.479, 3.495, 2.039], [5.79, 9.464, 6.644]], "Zn": [[6.82, 3.031, 1.785], [5.178, 4.297, 6.75], [3.904, 0.595, 10.121], [7.007, 8.066, 2.265], [4.305, 3.833, 9.873], [6.466, 9.303, 8.446], [7.124, 8.922, 5.415], [4.755, 6.888, 9.322], [4.921, 2.613, 4.147], [9.919, 8.538, 0.913], [2.972, 2.455, 6.078], [1.525, 7.581, 2.733], [1.852, 2.744, 8.813], [6.811, 10.549, 0.164], [1.251, 0.137, 0.526], [8.095, 7.385, 9.883], [9.376, 8.345, 3.864], [9.403, 10.596, 9.394], [8.759, 0.616, 2.18], [7.3, 4.182, 10.073], [2.418, 4.686, 4.259], [4.011, 7.312, 4.044], [0.295, 2.549, 3.763], [3.939, 8.781, 6.746], [0.229, 3.282, 6.505], [1.433, 0.011, 6.829], [7.457, 5.971, 7.482], [5.488, 0.387, 5.594], [10.166, 5.688, 5.008], [8.475, 2.37, 7.949], [3.891, 8.68, 1.21], [8.173, 3.219, 4.516], [5.481, 1.746, 8.153], [6.865, 5.722, 4.23], [1.807, 5.787, 0.348], [5.271, 0.363, 2.251]]}}, "run_times": ["melt and quench on the learned potential PET-MAD-S 1.6 (with VASP's single points, to correct its pressure), 6 runs (97 to 102 atoms): 2,900 to 4,220 s each on 16 vCPUs (AMD EPYC).", "r²SCAN+rVV10 relaxation in VASP, 6 runs (97 to 102 atoms): 947 to 4,169 s each on 16 vCPUs (AMD EPYC).", "r²SCAN response to a field in VASP, 4 runs (97 to 102 atoms): 2,060 to 2,777 s each on 16 vCPUs (AMD EPYC).", "r²SCAN+rVV10 force constants in VASP, 4 runs (97 to 102 atoms): 852 to 1,779 s each on 16 vCPUs (AMD EPYC).", "r²SCAN+rVV10 elastic constants in VASP, 6 runs (97 to 102 atoms): 2,107 to 4,549 s each on 16 vCPUs (AMD EPYC, Intel Xeon).", "HSE06 levels in VASP, 4 runs (97 to 102 atoms): 258 to 432 s each on 16 vCPUs (AMD EPYC).", "r²SCAN optical spectrum in VASP, 4 runs (97 to 102 atoms): 1,605 to 3,633 s each on 16 vCPUs (AMD EPYC)."]}